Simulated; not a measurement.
{"formula": "Fe2TiO5", "space_group": "Cmcm", "property": "magnetocrystalline anisotropy and orbital moments", "method": {"name": "r²SCAN with spin–orbit coupling, in the projected form, by second variation, without the spins' canting", "program": "dft", "known_error": "On insulators with first-row d³ or high-spin d⁵ ions in our tests, it missed the measured anisotropy by up to 0.35 meV per magnetic atom. On eight of those in the DFT code, second variation missed by up to 0.13 meV, which was half of that crystal's measured value, and gave the wrong sign for one with a tiny anisotropy. r²SCAN has no unique form for spins that can tilt. On 60 random magnets with small cells, in the DFT code but with older PAW data and coarser k-meshes, the spin–orbit part in its multicollinear form, which we trust less, differed from the projected form's by a median of 21%, and had the other sign for 6."}, "notes": ["The anisotropy is for 0 K, and includes the dipolar energy. We haven't tested the orbital moments against measurements.", "An element's sites are numbered as they come in the structure.", "The remaining notes are on the crystal's structure and ground state.", "A real form can lie above another if it is made at high pressure or temperature. DFT can also misrank two forms, as r²SCAN puts rutile above anatase, and hcp Co above bcc.", "In our tests on oxides, the gap in r²SCAN with a U missed measured ones by 0.5 eV on average, and was about as often too wide as too narrow.", "r²SCAN+U can choose the wrong magnetic order, or give one to a crystal that really has none."], "structure": {"cell": {"a": 3.734, "b": 9.875, "c": 9.945}, "sites": [["Fe", "8f", 0, 0.14, 0.0623], ["Ti", "4c", 0, 0.8191, 0.25], ["O", "4c", 0, 0.2527, 0.25], ["O", "8f", 0, 0.0474, 0.6188], ["O", "8f", 0, 0.3064, 0.5783]], "relaxed_in": "r²SCAN+U (U = 2.5 eV on Fe and 1.4 eV on Ti)", "starting_structure": "a calculated one from the Materials Project"}, "values": {"anisotropy_constant_MJ_per_m3": 0.25, "anisotropy_energy_meV_per_magnetic_atom": 0.073, "easy_axis": "c", "hard_axis": "[1 0.12 0]", "direction_is_clear_of_the_known_error": false, "orbital_moments_μB": {"spins along c": {"Fe": 0.016}, "spins along [−0.86 1 0]": {"Fe": 0.016}}}, "ground_state": {"method": "r²SCAN+U", "program": "dft", "energy_above_hull_meV_per_atom": 28, "magnetic_order": "antiferromagnetic"}, "notes_on_the_results": {"notes": ["In the calculated order, spins are opposed in all of the Fe–Fe pairs at 3.03 Å and in half at 3.12 Å. The real crystal's pattern can be another.", "Spin–orbit coupling is added to the collinear state by second variation. In r²SCAN the spin moments within atomic spheres are Fe ±3.79, O3 ±0.07 μB. This calculation leaves out the U, so its moments and gap differ from the ground state's. Without spin–orbit coupling, and on a rough k-mesh, the gap is about 1.7 eV.", "The easiest direction comes out as c. Spins along [−0.86 1 0] cost 0.073 meV per magnetic atom more, and along [1 0.12 0], the hardest, 0.170. The barrier between the first two is K = 0.253 MJ/m³. In our tests on insulators semilocal functionals have missed by as much as this K, so which direction is easiest is in some doubt. The order has less symmetry than the crystal, and this is for the domain whose spins are reversed by the shortest step along [1 −1 0] and kept by that along [110].", "In meV per magnetic atom, the energy along [−0.86 1 0] less that along c is made of +0.085 from spin–orbit coupling in second variation and −0.012 from the dipolar fields between the atoms (without a sample's shape). Half the change in each element's spin–orbit energy is Fe +0.074, Ti +0.000, O +0.009. That splits what two elements cause together equally between them, and would add up to the first part if second order were exact.", "Orbital moments are means over a site's atoms, projected on orthogonalised (Löwdin) atomic orbitals, in second variation, and positive where parallel to the atom's spin.", "The dipolar part is summed over the spin density of the run without spin–orbit coupling. It leaves out each atom's field on itself, taking an atom to be all the points that lie nearest to it. With touching spheres as the atoms, it would be −0.007 meV per magnetic atom, in place of −0.012.", "In its projected form, r²SCAN sees the spin density only along the direction that is being tested, so a tilt of the spins away from that direction has no exchange field. Symmetry lets the spins cant when they lie along some of these directions. The projected form leaves out the energy of that canting, which can exceed the whole anisotropy, and reverse its sign. Second variation in the multicollinear form, which includes canting but can also give an ion a false anisotropy, above all one of spin ½, would make the whole energy along [−0.86 1 0] less that along c +0.142 meV per magnetic atom, in place of +0.073.", "The finest k-mesh has 360 points, with a smearing of 0.05 eV. The directions are compared by their free energies at that smearing. The PAW data and the cutoff, of 594 eV, are the defaults of the DFT code.", "The remaining notes are on the crystal's structure and ground state.", "Another structure of this formula, one from the Materials Project in space group Cmc2_1, lies 9 meV per atom below the crystal."]}, "run_times": {"this_property": ["r²SCAN single point (32 atoms, 45 k-points, spin-polarised): 31 s on 8 vCPUs (Intel Xeon).", "NumPy and SciPy, dipolar sum over the spin density: 24 s on 8 vCPUs (Intel Xeon).", "r²SCAN single point with force-theorem magnetic anisotropy, continued from the converged state, 2 runs (32 atoms, 45 k-points, 360-point k-mesh for the non-self-consistent bands, spin-polarised): 6.5 to 8.3 min each on 8 vCPUs (Intel Xeon).", "Together these used 2.1 vCPU-hours."]}}